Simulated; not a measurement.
{"formula": "C7H11Cl3O", "space_group": "P-1", "property": "effective masses", "method": {"name": "r²SCAN+rVV10 without spin–orbit coupling or phonons, as the bare bands' conductivity masses, averaged over each edge's carriers at 300 K", "program": "The DFT code and BoltzTraP2 26.3.1"}, "notes": ["A carrier's mass is the harmonic mean over directions.", "The distance to the next band is the least at one k-point, among the states within 0.1 eV of the edge.", "A density-of-states mass gives the effective density of states at 300 K, and can lie under the conductivity mass where a band isn't parabolic.", "Values are capped at 50 mₑ. A heavier mass is only rough, and the interpolation's noise can make it far too light.", "Coordinates of k are in the reciprocal axes of the conventional cell.", "The remaining notes are on the crystal's structure and ground state.", "In a crystal of molecules, the gap in r²SCAN+rVV10 was typically 35 to 45% narrower than by G₀W₀ in our tests."], "values": {"electron_mass_mₑ": 6.8, "electron_masses_by_direction_mₑ": {"at 6° from the normal to the bc plane": 3.4, "at 14° from [011]": 11, "at 18° from [01−1]": 18}, "electron_density_of_states_mass_mₑ": 9.1, "effective_density_of_conduction_states_at_300_K_per_cm3": 6.9e+20, "conduction_bottom_at": "near k = (0.38, −0.38, 0.12)", "distance_to_the_next_conduction_band_eV": 0.0, "hole_mass_mₑ": 49, "hole_masses_by_direction_mₑ": {"at 10° from the normal to the ab plane": 21, "at 6° from [110]": "over 50", "at 23° from [1−10]": "over 50"}, "hole_density_of_states_mass_mₑ": 16, "effective_density_of_valence_states_at_300_K_per_cm3": 1.7e+21, "valence_top_at": "zone-boundary point k = (−0.5, 0.5, 0.5)", "distance_to_the_next_valence_band_eV": 0.07}, "structure": {"cell": {"a": 5.904, "b": 8.785, "c": 9.393, "alpha": 98, "beta": 100.53, "gamma": 99.05}, "sites": [["C", "2i", -0.0018, 0.3777, 0.3073], ["C", "2i", 0.0265, 0.6485, 0.8591], ["C", "2i", 0.0393, 0.1949, 0.0857], ["C", "2i", 0.2477, 0.3746, 0.3838], ["C", "2i", 0.2766, 0.1785, 0.1659], ["C", "2i", 0.3248, 0.2217, 0.3305], ["C", "2i", 0.4576, 0.1812, 0.7846], ["H", "2i", 0.0481, 0.5101, 0.6548], ["H", "2i", 0.0341, 0.1769, 0.9679], ["H", "2i", 0.0895, 0.8995, 0.8932], ["H", "2i", 0.0874, 0.4472, 0.1104], ["H", "2i", 0.1254, 0.7136, 0.6635], ["H", "2i", 0.2065, 0.6484, 0.9141], ["H", "2i", 0.2227, 0.1256, 0.3682], ["H", "2i", 0.2646, 0.3894, 0.503], ["H", "2i", 0.3669, 0.4732, 0.3621], ["H", "2i", 0.4874, 0.1246, 0.8806], ["H", "2i", 0.5092, 0.2231, 0.3753], ["O", "2i", 0.42, 0.129, 0.1019], ["Cl", "2i", 0.2215, 0.0584, 0.6534], ["Cl", "2i", 0.2853, 0.7941, 0.2879], ["Cl", "2i", 0.3825, 0.3645, 0.8399]], "relaxed_in": "r²SCAN+rVV10", "starting_structure": "a measured one from the Crystallography Open Database"}, "ground_state": {"method": "r²SCAN+rVV10", "program": "dft", "energy_above_hull_meV_per_atom": 155, "magnetic_order": "none"}, "notes_on_the_results": {"notes": ["Holes, whose edge lies at the zone-boundary point k = (−0.5, 0.5, 0.5): 21.3 mₑ at 10° from the normal to the ab plane, 120 at 6° from [110] and 170 at 23° from [1−10], with a harmonic mean of 48.9. Their density-of-states mass, with all bands and valleys, is 16.4 mₑ. At the edge's own wavevector, the next band lies 0.18 eV lower. Among the states within 0.1 eV of the edge, that vertical distance falls to about 0.07 eV.", "The remaining notes are on the crystal's structure and ground state.", "Its volume ends 8% smaller than in the measured structure from which it began. The calculation leaves out thermal and zero-point expansion."], "on_the_method": {"known_error": "We have no test on crystals of molecules or on bands as narrow as its electrons' and holes', whose masses depend strongly on the functional, and whose real carriers often hop as small polarons."}}, "run_times": {"this_property": ["r²SCAN+rVV10 single point with band energies, 6 runs (44 atoms, 24 k-points): from 4 s (bands at 1 k-point) to 38 s (bands at 320 k-points) on 16 vCPUs, summing to 2.0 min.", "BoltzTraP2, band interpolation and Boltzmann transport (44 atoms, 4 bands, 525 irreducible k-points): 7 s on 4 vCPUs (AMD EPYC).", "Together these used 32 vCPU-minutes."]}}